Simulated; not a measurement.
{"material": "amorphous Al₄₆La₃₈Hf₁₆ oxide", "nominal_atomic_percent": {"Al": 17.83, "Hf": 6.2, "La": 14.73, "O": 61.24}, "how_its_cells_were_made": "The learned potential PET-MAD-S 1.6 cooled 6 melts of about 98 atoms (starting temperature 3500 to 4300 K) at 78 to 95 K/ps, with its pressure corrected to DFT's, to 45% of their starting temperature, and then to 300 K in a few ps. VASP, in r²SCAN+rVV10 without spin, then relaxed each glass's atoms and volume at 0 K. Springs kept the hot anions from pairing. So fast a quench leaves more disorder than a real glass has, and the composition may really crystallise or unmix.", "cell": "Number 4 of 6. One cell's values scatter about the glass's.", "atoms_in_the_cell": {"Al": 17, "Hf": 6, "La": 15, "O": 60}, "structure": {"method": "A learned potential's quench, last relaxed in r²SCAN+rVV10 by our DFT code.", "cubic_cell_side_angstrom": 11.103, "positions_angstrom": {"Al": [[4.83, 8.64, 6.88], [9.36, 1.54, 1.03], [0.14, 7.03, 4.53], [1.79, 9.03, 6.66], [6.72, 7.72, 5.45], [1.05, 10.88, 4.45], [8.91, 0.3, 9.06], [9.84, 1.0, 5.88], [8.91, 5.87, 9.08], [9.25, 7.13, 0.28], [3.56, 3.63, 1.03], [5.06, 2.96, 7.04], [8.29, 2.51, 3.58], [10.62, 2.83, 8.1], [3.81, 1.72, 9.78], [9.63, 9.85, 0.08], [10.79, 5.73, 7.08]], "Hf": [[9.86, 4.44, 1.3], [0.75, 8.88, 1.8], [2.42, 5.84, 2.3], [6.49, 8.23, 0.39], [5.85, 6.48, 9.09], [5.51, 10.57, 9.5]], "La": [[6.36, 5.48, 2.41], [3.34, 5.83, 5.98], [8.65, 9.78, 3.28], [2.35, 8.99, 9.8], [2.24, 4.61, 9.37], [9.82, 9.03, 7.2], [6.14, 1.19, 1.59], [6.69, 0.33, 6.13], [4.28, 2.95, 3.99], [7.32, 2.85, 9.62], [1.68, 1.09, 1.64], [2.25, 1.59, 6.82], [0.57, 3.73, 4.16], [7.66, 4.44, 5.97], [4.42, 9.61, 3.1]], "O": [[10.84, 2.47, 1.19], [8.5, 1.13, 2.53], [4.04, 0.83, 2.49], [0.45, 5.2, 2.03], [3.04, 5.19, 0.44], [1.15, 2.71, 8.67], [9.43, 2.0, 9.05], [8.62, 6.07, 1.58], [5.84, 6.3, 0.02], [2.51, 3.62, 5.6], [2.88, 2.49, 11.0], [9.67, 9.87, 9.41], [7.16, 0.26, 8.82], [1.65, 6.16, 4.21], [5.2, 3.42, 1.49], [6.72, 3.25, 3.77], [7.33, 5.1, 8.63], [3.2, 8.14, 7.17], [8.04, 7.25, 10.02], [8.72, 0.39, 10.98], [3.51, 0.05, 9.32], [8.54, 1.91, 5.19], [10.64, 8.07, 3.25], [5.72, 10.13, 0.45], [5.46, 1.49, 10.34], [8.38, 8.82, 0.93], [2.51, 3.5, 2.46], [9.4, 3.81, 3.25], [0.56, 8.11, 5.85], [2.4, 7.72, 1.66], [3.92, 2.81, 8.39], [8.33, 3.04, 0.67], [4.58, 1.61, 5.99], [10.7, 8.2, 0.2], [9.85, 4.4, 7.86], [10.96, 2.19, 6.45], [5.32, 8.48, 9.64], [10.47, 10.52, 1.56], [4.18, 5.68, 8.56], [5.97, 7.97, 2.26], [9.69, 6.86, 7.86], [1.36, 5.71, 7.53], [7.11, 6.24, 4.67], [7.95, 8.99, 5.48], [1.77, 10.05, 3.12], [6.42, 10.79, 3.66], [2.13, 10.5, 5.79], [1.76, 10.14, 0.4], [5.11, 8.5, 5.13], [6.11, 7.41, 7.17], [1.01, 9.52, 8.13], [10.43, 10.76, 4.9], [9.07, 0.16, 7.19], [6.73, 2.6, 7.34], [5.21, 4.38, 6.06], [4.12, 5.49, 3.38], [5.25, 10.19, 7.47], [1.29, 1.47, 4.07], [9.9, 5.49, 10.53], [10.39, 5.68, 5.36]]}}, "density": {"method": "The volume that VASP's r²SCAN+rVV10 gave after the learned potential's quench.", "known_error": "It was 4% from the measured density (root mean square) in 45 oxide glasses and dense films.", "g_per_cm3": 5.55}, "thermal_conductivity": {"method": "Calculated by the harmonic theory of Allen and Feldman, in r²SCAN+rVV10 without spin, by our plane-wave PAW DFT code. That relaxed the cell's atoms again at its volume, to 0.003 eV/Å, and found its force constants by perturbation theory, at 500 eV and Γ. They were interpolated to 4×4×4 wavevectors, with the long-ranged forces of the Born charges. A mode's diffusivity sums its couplings to the others by the heat flux, and we gave that sum's delta function a Gaussian's standard deviation of 1.1 meV, which is four spacings of the lower half of the modes. The modes have Bose–Einstein statistics, and the structure is frozen at every temperature. Anharmonicity, the long free paths of sound waves, any electrons' heat and a film's interfaces are left out.", "known_error": "It usually reads low, and it failed its check on films. For about 55 bulk oxide glasses at room temperature, it gave a median 0.8 of the measured value, and 0.65 to 1.1 for eight in ten. About a quarter of those were measured as diffusivities, which we multiplied by our own heat capacities. For 19 oxide and nitride films the median was 0.8 too, but that range was 0.5 to 1.6, and it predicted the changes between one laboratory's films no better than assuming none. In–Zn and In–Ga–Zn oxides read 0.45 to 0.75, and no oxide of Hf or Zr could be checked. Other temperatures are nearly unchecked, and the cold values can be much lower still, as Si₃N₄'s was at 100 K.", "at_300_k_w_per_m_k": 0.735, "along_x_y_and_z_at_300_k_w_per_m_k": [0.666, 0.766, 0.775], "by_temperature_w_per_m_k": {"100 K": 0.358, "150 K": 0.503, "200 K": 0.608, "250 K": 0.682, "300 K": 0.735, "400 K": 0.802, "500 K": 0.84, "600 K": 0.863}}, "dielectric_response": {"method": "Perturbation theory in r²SCAN+rVV10 by our DFT code, on a shifted 2×2×2 mesh, with the ions' part from the harmonic modes at Γ. One soft mode can dominate that part in a cell.", "known_error": "These weren't themselves checked against measurements. In 356 oxide cells both constants were a median 2% above those of a method in VASP, whose static constant erred by about 25% against measured oxides. That one was 1.6 to 1.8 times too high for five of nine films with much La or Zr, and only 0.4 to 0.6 of the four highest measured constants, those of Nb₂O₅, SrTa₂O₆, LaLuO₃ and a bismuth borate.", "electronic_dielectric_constant": 3.58, "static_dielectric_constant": 16.4, "mean_born_charges_e": {"Al": 2.67, "Hf": 4.61, "La": 4.04, "O": -2.23}}, "run_times": ["r²SCAN+rVV10 relaxation, perturbation theory with a field and Allen–Feldman sums in our DFT code (98 atoms): 556 s on 16 vCPUs (AMD EPYC)."]}